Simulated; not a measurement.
{"subject": "A step of wet etching: the In–N bond of In(OH)₂(H₂O)–NH₂, attacked in water by H₃O⁺ (hydrolysis), with 3 further water molecules", "context": "The cluster is a free molecule that stands for one site of InN, with no lattice to hold it. A metal starts with at most four neighbours here, fewer than it has in many solids, and so may react far more easily than its film. Its levels include its uptake of water, which is taken to be fast, so they aren't like for like with a nonmetal's. It can take up only the case's own few waters, which it shares with any second metal, so it may still have too few. The etchant is met in acid baths. Clusters and etchants are crossed systematically, so this needn't be a workable etch, and one step's rate isn't a film's etch rate.", "cluster_smiles": "[OH][In:1]([OH])(<-[OH2])[NH2:2]", "etchant_smiles": "[OH3+:3]", "numbered_atoms": "1 is the centre, 2 leaves it, and 3 or an atom like it attacks. Protons on N, O, S and halogens are free to move, so the names are of the starting forms.", "total_charge": 1, "method": {"search": "A learned potential (OrbMol-v2), with a correction for the solvent that we fitted to DFT, searched at random for the complexes, intermediates and saddles, with protons passing directly or by way of the other molecules. It kept only paths on which the named etchant breaks the named bond, though a water may bind the centre too, and which leave the cluster's other bonds whole. So an attack by another of the molecules, on another bond or on a capping group may be faster. Most of that search ran on a quicker network that we taught to copy the potential, which then refined the lowest. A second search tried more of the waters on each metal, and other ways of sharing them and their protons, at the minima and saddles of the likelier paths, and a third did so again at those that then seemed to decide the barrier. DFT converged those that seemed clearly lower, and ωB97M-V chose among them. B3LYP-D4 binds each of a metal's ligands about 10 kJ/mol more weakly than ωB97M-V. That, and its liking for H₃O⁺, were then allowed for in choosing those forms, the paths and the side wells. All structures are closed shells, so no path by way of radicals, or of the solid's own electrons and holes, was searched.", "structures_and_vibrations": "B3LYP-D4 in PySCF, in a C-PCM continuum of water with SMD's radii (but at least 2 Å for metals), then converged the lowest candidates, followed each saddle downhill to both its ends by relaxations in short steps, and gave the vibrations, by differences of its forces. Its basis is def2-SVP on H to F, and def2-TZVP on heavier atoms without the main groups' f functions, with diffuse functions on N, chalcogens and halogens. Every structure, vibration and energy here is from DFT or beyond. ", "energies": "Final energies are single points by PySCF, in the def2-TZVPD basis with density fitting, in SMD's continuum of water at 25 °C, with SMD18's radii for Br and I and at least 2 Å for each metal. Elements past Kr have def2's scalar-relativistic core potentials, and there is no other relativity, no spin–orbit coupling and no counterpoise correction. The second continuum is C-PCM, with 1.2 times the van der Waals radii (1.32 Å for H, and at least 2.4 Å for metals) and no surface tensions. The values in a vacuum are on the same structures. There most ions with two or more negative charges don't bind their last electrons, which only the basis holds in. CCSD(T) is a composite estimate of its basis limit in a vacuum, with ωB97M-V's solvation energy added: Hartree–Fock in quadruple zeta, MP2's correlation extrapolated from triple and quadruple zeta (both by PySCF), and Psi4's DLPNO-CCSD(T) less its local MP2 in triple zeta, with its normal cut-offs, but for a tight one on pairs and looser ones on triples. The bases are jun-cc-pV(n+d)Z for H, B to F and Al to Cl, cc-pwCVnZ for the d block, and aug-cc-pwCVnZ less its highest diffuse shell for the heavier p block, with core potentials from Cu on. The d block's outer cores and the heavier p block's d shells are correlated, and other cores are frozen. On 14 small reactions of ours, the local approximation was 0.014 eV (0.6% of their mean size) from canonical CCSD(T) on average, and at most 0.04 eV (3%), and bound every complex a little too weakly. ωB97M-V was repeated in def2-QZVPPD, as a check of the basis. Psi4 repeated ωB97M-V as a second code, with PCMSolver's IEF-PCM on the same spheres, in the median of five tilings. It began from PySCF's orbitals in a small basis, and took from PySCF SMD's surface tensions and any core potentials' integrals.", "charges_and_bond_orders": "Charges, Wiberg's bond orders (both in intrinsic atomic orbitals) and frontier levels are ωB97M-V's in SMD. Atoms are numbered by their lines in that point's own structure, and angles are in degrees.", "free_energies": "A free energy adds to each method's energy the zero-point and thermal terms of a rigid rotor and harmonic oscillator, with Grimme's free-rotor entropy for soft modes, at 1 mol/L. Each state is the lowest arrangement that was found for it, with no symmetry number or entropy of conformers, so values are for one bond. Changes of conformer and of hydrogen bonds, the moves of protons away from an intermediate's centre or within the reactants' and products' complexes, and a metal's uptake of water are all taken to be fast.", "barriers_and_rates": "The barrier is the largest rise in free energy along the path, from the separate reactants, their complex, or any intermediate that is reached before that rise's top. B3LYP-D4, with estimated thermal terms, judges which minima off the path are so reached. But where such a minimum seemed deep enough to raise the barrier, and its way in lay within about 30 kJ/mol of that top, ωB97M-V at 25 °C settles it for all methods. Every method's barrier is along the path that is lowest by ωB97M-V, which needn't be its own lowest. Rates are Eyring's, with no tunnelling or recrossing. The continuum is that of pure water at 25 °C at every temperature, which is a rough stand-in for a hot or concentrated bath, and its own entropy is counted in the energy. Bringing molecules together costs a gas's entropy here, so a barrier from the separate reactants probably grows too fast with temperature, by roughly 15 kJ/mol in 100 K, and these rates give no reliable activation energy."}, "known_errors": "These calculations missed their check against measurements, in every method. On 31 measured rates of molecules in water, ωB97M-V's barriers are 13 kJ/mol (17%) off on average, which is over a hundredfold in rate. It orders 49 of 53 clearly different pairs of molecules' rates rightly, but its differences are about as far off as the measured ones are large. Against 19 etch rates of Si, Ge and their compounds, each taken as one site's barrier, it's 27 kJ/mol (30%) off, and orders only 16 of 21 clear pairs rightly, so it doesn't predict selectivities. Its 22 activation energies are 30 kJ/mol (51%) too low on average. No molecule tested an oxidation, fluoride's attack on Si, or any bond of Si or Ge but Si–O, and nothing tested HfO₂, ZrO₂, a low-k film or any III–V compound but AlN. For metals, ωB97M-V's barriers are 15 kJ/mol (29%) too low on average for eight exchanges on dissolved Al and Ga. Against nine etch rates of metals' oxides they are 44 (54%) too low, and order only 8 of 14 clear pairs rightly. Water's own path also runs in such a bath, so a barrier above water's doesn't mean that this etchant slows the step. In our own tests, three new searches in place of the one, with an earlier and less thorough way of following them up, moved 102 barriers by 4 kJ/mol (6%) on average, 13 of them by over 10, and by at most 26. Converging and vibrating the structures again in a triple-zeta basis on every atom moved 21 smaller cases' barriers by 1.2 kJ/mol (1.4%) on average, and by at most 4. The forces leave out the grid's response. Adding it, on a finer grid, moved 34 structures' free energies by 0.3 kJ/mol on average (0.4% of a typical barrier), and by at most 3.", "separate_reactants": {"about": "The zero of every level is the cluster alone at 1 mol/L, and the etchant together with its waters at 1 mol/L, each in the continuum. The cluster's form has NH₃(In) and OH(In) in place of the named form's NH₂(In) and OH₂(In), since none was found that is clearly lower by ωB97M-V. Its metal has taken up no more water there, so the other levels include any that it then binds.", "cluster": {"centre": "In2", "centre's_charge": 1.64, "centre's_neighbours": [{"atoms": "In2–N1", "group": "NH₃, which leaves", "length_ang": 2.239, "bond_order": 0.36, "charge": -0.82, "hydrogen_bonds_accepted": 0}, {"atoms": "In2–O3", "group": "OH", "length_ang": 2.061, "bond_order": 0.58, "charge": -1.01, "hydrogen_bonds_accepted": 0, "angle_from_the_leaving_atom": 106}, {"atoms": "In2–O4", "group": "OH", "length_ang": 2.062, "bond_order": 0.59, "charge": -1.01, "hydrogen_bonds_accepted": 0, "angle_from_the_leaving_atom": 98}, {"atoms": "In2–O5", "group": "OH", "length_ang": 2.063, "bond_order": 0.58, "charge": -1.01, "hydrogen_bonds_accepted": 0, "angle_from_the_leaving_atom": 107}], "highest_filled_eV": -10.508, "lowest_empty_eV": 0.161}, "etchant_with_its_waters": {"molecules": "H₃O⁺ + 3 H₂O", "highest_filled_eV": -12.24, "imaginary_modes_counted_as_real_per_cm": ["30i"]}}, "mechanism": "hydrolysis, in which the metal's uptake of water isn't counted as a step of its own", "lowest_path_found": [{"point": "the reactants' complex", "molecules": "InH₁₁NO₅⁺ + 2 H₂O", "free_energy_at_25_C_kJ_per_mol": {"ωB97M-V": -48.2, "PBE0-D3(BJ)": -39.7, "r²SCAN-D4": -54.5, "LC-ωPBE-D3(BJ)": -39.4, "ωB97M-V in C-PCM": -68.7}, "energy_without_thermal_terms_by_ωB97M-V_kJ_per_mol": -126.5, "centre": "In2", "centre's_charge": 1.61, "centre's_neighbours": [{"atoms": "In2–N5", "group": "NH₃, which leaves", "length_ang": 2.267, "bond_order": 0.35, "charge": -0.81, "hydrogen_bonds_accepted": 0}, {"atoms": "In2–O1", "group": "OH", "length_ang": 2.095, "bond_order": 0.51, "charge": -0.95, "hydrogen_bonds_accepted": 1, "angle_from_the_leaving_atom": 97}, {"atoms": "In2–O3", "group": "OH", "length_ang": 2.096, "bond_order": 0.51, "charge": -0.95, "hydrogen_bonds_accepted": 1, "angle_from_the_leaving_atom": 97}, {"atoms": "In2–O4", "group": "OH₂", "length_ang": 2.302, "bond_order": 0.27, "charge": -0.74, "hydrogen_bonds_accepted": 0, "angle_from_the_leaving_atom": 89}, {"atoms": "In2–O6", "group": "OH₂", "length_ang": 2.33, "bond_order": 0.24, "charge": -0.72, "hydrogen_bonds_accepted": 0, "angle_from_the_leaving_atom": 180}, {"atoms": "In2–O7", "group": "OH₂", "length_ang": 2.298, "bond_order": 0.27, "charge": -0.74, "hydrogen_bonds_accepted": 0, "angle_from_the_leaving_atom": 91}], "imaginary_modes_counted_as_real_per_cm": ["66i"]}, {"point": "saddle 1", "what": "Between the two ends of its descents, In2–N5 breaks.", "unstable_mode_per_cm": "166i", "that_mode_mostly_changes": ["In2–N5"], "free_energy_at_25_C_kJ_per_mol": {"ωB97M-V": 7.1, "PBE0-D3(BJ)": 15.6, "r²SCAN-D4": 3.4, "LC-ωPBE-D3(BJ)": 18.9, "ωB97M-V in C-PCM": -4.7}, "energy_without_thermal_terms_by_ωB97M-V_kJ_per_mol": -69.5, "centre": "In2", "centre's_charge": 1.62, "centre's_neighbours": [{"atoms": "In2–N5", "group": "NH₃, which leaves", "length_ang": 2.965, "bond_order": 0.11, "charge": -0.84, "hydrogen_bonds_accepted": 1}, {"atoms": "In2–O1", "group": "OH", "length_ang": 2.045, "bond_order": 0.62, "charge": -0.98, "hydrogen_bonds_accepted": 0, "angle_from_the_leaving_atom": 79}, {"atoms": "In2–O3", "group": "OH", "length_ang": 2.068, "bond_order": 0.55, "charge": -0.94, "hydrogen_bonds_accepted": 1, "angle_from_the_leaving_atom": 159}, {"atoms": "In2–O4", "group": "OH₂", "length_ang": 2.202, "bond_order": 0.32, "charge": -0.74, "hydrogen_bonds_accepted": 0, "angle_from_the_leaving_atom": 64}, {"atoms": "In2–O7", "group": "OH₂", "length_ang": 2.28, "bond_order": 0.28, "charge": -0.73, "hydrogen_bonds_accepted": 0, "angle_from_the_leaving_atom": 80}, {"atoms": "In2–O9", "group": "OH₂", "length_ang": 2.291, "bond_order": 0.26, "charge": -0.71, "hydrogen_bonds_accepted": 0, "angle_from_the_leaving_atom": 80}]}, {"point": "the products' complex", "molecules": "InH₇O₅ + NH₄⁺ + 2 H₂O", "free_energy_at_25_C_kJ_per_mol": {"ωB97M-V": -25.1, "PBE0-D3(BJ)": -23.8, "r²SCAN-D4": -34.3, "LC-ωPBE-D3(BJ)": -19.0, "ωB97M-V in C-PCM": -44.1}, "energy_without_thermal_terms_by_ωB97M-V_kJ_per_mol": -107.7, "centre": "In2", "centre's_charge": 1.62, "centre's_neighbours": [{"atoms": "In2–N5", "group": "NH₄, which leaves", "length_ang": 3.866, "bond_order": 0, "charge": -0.62, "hydrogen_bonds_accepted": 0}, {"atoms": "In2–O1", "group": "OH", "length_ang": 2.08, "bond_order": 0.53, "charge": -0.95, "hydrogen_bonds_accepted": 1}, {"atoms": "In2–O3", "group": "OH", "length_ang": 2.071, "bond_order": 0.55, "charge": -0.94, "hydrogen_bonds_accepted": 1}, {"atoms": "In2–O4", "group": "OH", "length_ang": 2.077, "bond_order": 0.52, "charge": -0.94, "hydrogen_bonds_accepted": 1}, {"atoms": "In2–O7", "group": "OH₂", "length_ang": 2.305, "bond_order": 0.27, "charge": -0.74, "hydrogen_bonds_accepted": 0}, {"atoms": "In2–O9", "group": "OH₂", "length_ang": 2.318, "bond_order": 0.26, "charge": -0.73, "hydrogen_bonds_accepted": 0}]}], "barrier": {"at_25_C_kJ_per_mol": {"ωB97M-V": 55.3, "PBE0-D3(BJ)": 55.3, "r²SCAN-D4": 57.9, "LC-ωPBE-D3(BJ)": 58.3, "ωB97M-V in C-PCM": 64.0}, "range_over_the_methods_kJ_per_mol": 8.7, "that_range_as_percent_of_ωB97M-V's_barrier": 16, "by_ωB97M-V_it_runs": "from the reactants' complex to saddle 1", "its_parts_by_ωB97M-V_kJ_per_mol": {"energy_in_a_vacuum": 39.3, "the_continuum": 17.7, "zero_point_energy": -2.1, "thermal_enthalpy": -0.7, "minus_T_times_entropy": 1.1}, "the_same_rise_by_the_structures'_B3LYP-D4_kJ_per_mol": 56.3, "the_same_rise_in_repeats_kJ_per_mol": {"ωB97M-V/def2-QZVPPD": 54.5, "ωB97M-V by Psi4": 54.9}}, "rates": [{"celsius": 25, "barrier_by_ωB97M-V_kJ_per_mol": 55.3, "log10_of_the_rate_per_second_with_1_mol_per_L_of_etchant": {"ωB97M-V": 3.1, "PBE0-D3(BJ)": 3.1, "r²SCAN-D4": 2.7, "LC-ωPBE-D3(BJ)": 2.6, "ωB97M-V in C-PCM": 1.6}}, {"celsius": 80, "barrier_by_ωB97M-V_kJ_per_mol": 55.6, "log10_of_the_rate_per_second_with_1_mol_per_L_of_etchant": {"ωB97M-V": 4.6, "PBE0-D3(BJ)": 4.6, "r²SCAN-D4": 4.3, "LC-ωPBE-D3(BJ)": 4.2, "ωB97M-V in C-PCM": 3.4}}, {"celsius": 160, "barrier_by_ωB97M-V_kJ_per_mol": 56.1, "log10_of_the_rate_per_second_with_1_mol_per_L_of_etchant": {"ωB97M-V": 6.2, "PBE0-D3(BJ)": 6.2, "r²SCAN-D4": 5.9, "LC-ωPBE-D3(BJ)": 5.8, "ωB97M-V in C-PCM": 5.1}}], "net_reaction": {"about": "That bond's reaction with the neutral reagent, between separate molecules in the continuum with no explicit water, each at 1 mol/L but for water, which is pure. The form of [NH2][In]([OH])([OH])<-[OH2] that is used has NH₃(In) and OH(In) in place of the named form's NH₂(In) and OH₂(In), since none was found that is clearly lower by ωB97M-V. Against eight measured equilibria, ωB97M-V's net reactions are 28 kJ/mol (109%) too favourable for the four in which HF replaces a borate's OH, and 6 (47%) off on average for the rest.", "smiles": "O + [NH2][In]([OH])([OH])<-[OH2] >> N + [OH][In]([OH])([OH])<-[OH2]", "free_energy_at_25_C_kJ_per_mol": {"ωB97M-V": 33.6, "PBE0-D3(BJ)": 36.9, "r²SCAN-D4": 33.9, "LC-ωPBE-D3(BJ)": 38.6, "CCSD(T)": 34.4, "ωB97M-V in C-PCM": 35.2}, "energy_without_thermal_terms_by_ωB97M-V_kJ_per_mol": 47.5}, "starts_in_the_search": 9935, "series": ["In(OH)₂(H₂O) bound to an element of group V, in which what changes is the group that leaves", "M(OH)₂(H₂O)–NH₂, in which what changes is the element M", "In(OH)₂(H₂O)–NH₂ with each etchant"], "structures_ang": {"the separate cluster": ["N 0.148 1.613 0.487", "In 0.046 -0.521 -0.181", "O 1.278 -0.662 -1.828", "O 0.830 -1.400 1.512", "O -1.914 -0.905 -0.695", "H 1.111 1.894 0.700", "H -0.203 2.255 -0.230", "H 0.738 -0.627 -2.633", "H 0.808 -2.365 1.423", "H -0.407 1.770 1.335", "H -2.436 -1.052 0.109"], "the reactants' complex": ["O -2.065 -0.326 0.134", "In 0.013 -0.139 -0.052", "O 2.016 0.463 0.080", "O -0.256 1.182 -1.918", "N 0.343 -1.932 -1.398", "O -0.336 1.714 1.318", "O 0.281 -1.429 1.831", "O 2.240 2.122 -1.958", "O -2.317 -1.685 2.379", "H -2.431 -0.783 -0.639", "H 2.600 -0.308 0.023", "H 0.595 1.687 -2.060", "H -0.958 1.846 -1.819", "H -0.448 -2.080 -2.032", "H 0.461 -2.794 -0.857", "H 0.390 2.360 1.285", "H 1.180 -1.822 -1.977", "H -1.140 2.214 1.100", "H -0.623 -1.578 2.231", "H 0.819 -0.998 2.514", "H 2.391 3.022 -1.632", "H 2.295 1.527 -1.148", "H -2.678 -1.108 3.069", "H -2.371 -1.154 1.527"], "saddle 1": ["O 1.430 0.436 2.508", "In 0.407 0.569 0.742", "O -1.244 1.799 0.545", "O 0.500 0.001 -1.384", "N 2.589 -1.283 -0.033", "O -1.799 -1.379 -1.430", "O -0.670 -1.424 1.006", "O -3.275 0.749 -0.798", "O 1.985 2.094 0.086", "H 1.095 -0.320 3.014", "H -1.492 2.182 1.400", "H 1.268 -0.612 -1.279", "H -0.293 -0.559 -1.607", "H 2.355 -1.988 0.670", "H 3.323 -0.697 0.372", "H -2.460 -0.640 -1.313", "H 1.681 2.703 -0.609", "H -2.192 -2.033 -2.026", "H -1.202 -1.604 0.185", "H -1.300 -1.419 1.746", "H -2.536 1.192 -0.282", "H -3.490 1.361 -1.517", "H 2.296 2.661 0.813", "H 3.024 -1.788 -0.810"], "the products' complex": ["O 0.076 -0.058 1.820", "In -0.650 0.313 -0.093", "O -2.048 1.788 -0.492", "O 0.200 -0.735 -1.671", "N 2.730 -1.348 -0.962", "O 2.646 0.292 1.364", "O -2.392 -1.186 0.083", "O -4.308 0.666 0.322", "O 1.098 1.829 -0.245", "H -0.282 -0.891 2.164", "H -1.730 2.650 -0.182", "H 1.728 -1.164 -1.289", "H -0.350 -1.498 -1.907", "H 2.888 -0.822 -0.078", "H 3.397 -1.034 -1.674", "H 1.731 0.075 1.716", "H 1.858 1.444 0.262", "H 3.191 0.556 2.119", "H -3.229 -0.656 0.216", "H -2.314 -1.773 0.852", "H -3.557 1.248 0.008", "H -4.969 0.688 -0.385", "H 1.415 1.965 -1.152", "H 2.870 -2.350 -0.796"]}, "run_times": ["search by a learned potential (OrbMol-v2) plus a model of solvation (24 atoms): 563 s on 32 vCPUs (Intel Xeon).", "convergence of saddles, with the descents to their ends, by B3LYP-D4 in C-PCM water, in PySCF (24 atoms): 506 s on 8 vCPUs (AMD EPYC).", "relaxation of the lowest candidates by B3LYP-D4 in C-PCM water, in PySCF, 3 runs (24 atoms): 99 to 342 s each on 8 vCPUs (AMD EPYC, Intel Xeon).", "search by a learned potential (OrbMol-v2) plus a model of solvation, 7 runs (11 to 24 atoms): 42 to 691 s each on 16 vCPUs (AMD EPYC, Intel Xeon).", "vibrations by B3LYP-D4 in C-PCM water, in PySCF, 4 runs (24 atoms): 414 to 836 s each on 16 vCPUs (AMD EPYC, Intel Xeon).", "def2-TZVPD single points in PySCF, in four functionals in SMD water, and in ωB97M-V also in C-PCM and a vacuum, 9 runs (3 to 24 atoms): 14 to 711 s each on 4 vCPUs (AMD EPYC, Intel Xeon).", "relaxation of the lowest candidates by B3LYP-D4 in C-PCM water, in PySCF, 5 runs (3 to 13 atoms): 17 to 154 s each on 4 vCPUs (AMD EPYC, Intel Xeon).", "vibrations by B3LYP-D4 in C-PCM water, in PySCF, 5 runs (3 to 13 atoms): 7 to 196 s each on 4 vCPUs (AMD EPYC, Intel Xeon).", "search by a learned potential (OrbMol-v2) plus a model of solvation, 3 runs (3 to 10 atoms): 10 to 211 s each on 4 vCPUs (AMD EPYC).", "ωB97M-V/def2-QZVPPD single point in SMD water, in PySCF, 3 runs (24 atoms): 287 to 400 s each on 8 vCPUs (AMD EPYC).", "ωB97M-V/def2-QZVPPD single point in SMD water, in PySCF, 2 runs (11 to 13 atoms): 79 to 93 s each on 4 vCPUs (AMD EPYC, Intel Xeon)."]}